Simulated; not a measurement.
{"formula": "Sr3Cr(BO3)3", "space_group": "R-3", "property": "electronic permittivity and Born charges", "method": {"name": "HSE06 perturbation theory, with the ions held, on the structure from r²SCAN+U (U = 1 eV on Cr), in its magnetic order", "program": "dft", "known_error": "In our tests of HSE06 on 15 magnetic insulators, beside four in which it gave no value or didn't finish, the electronic permittivity was typically 6% from the measured one, and no crystal's mean error was much over 10%, except in two compounds of Eu, whose values were 20 and 51% too high."}, "notes": ["The indices and the reflectance, at normal incidence, hold well below the gap and above the vibrations, and the polarisability is by Clausius and Mossotti's relation. A single permittivity is a mean over directions, and the single index and the reflectance follow from the mean electronic permittivity. The principal indices are listed lowest first, and the birefringence is their spread.", "Tensors have x along a and y in the plane of a and b, and a Born tensor is that of the atom at its site's listed position, with a row for each direction of the field. An element's sites are numbered in the structure's order.", "The structure's stability wasn't tested in HSE06.", "The remaining notes are on the crystal's structure and ground state.", "In our tests on oxides, the gap in r²SCAN with a U missed measured ones by 0.5 eV on average, and was about as often too wide as too narrow.", "r²SCAN+U can choose the wrong magnetic order, or give one to a crystal that really has none."], "caution": "The crystal's structure or ground state is in some doubt; see the notes after the results.", "structure": {"cell": {"a": 11.969, "c": 9.011}, "sites": [["Sr", "18f", 0.0391, 0.4722, 0.3049], ["Cr", "3a", 0, 0, 0], ["Cr", "3b", 0, 0, 0.5], ["B", "18f", 0.054, 0.1845, 0.232], ["O", "18f", 0.0101, 0.2639, 0.1842], ["O", "18f", 0.0257, 0.8801, 0.1374], ["O", "18f", 0.0482, 0.1578, 0.3824]], "relaxed_in": "r²SCAN+U (U = 1 eV on Cr)", "starting_structure": "a guess, made by putting other elements into another crystal's structure, and relaxing or resizing it with learned potentials"}, "values": {"electronic_permittivity": 3.17, "refractive_index": 1.78, "principal_refractive_indices": [1.763, 1.763, 1.813], "birefringence": 0.049, "reflectance_below_the_gap": 0.079, "electronic_polarisability_Å3_per_formula_unit": 18.7, "electronic_permittivity_tensor": [[3.11, 0, 0], [0, 3.11, 0], [0, 0, 3.29]], "born_charges_e": [{"site": "Sr", "mean": 2.55, "tensor": [[2.69, 0.29, 0.02], [0.27, 2.59, 0.05], [0.06, -0.1, 2.35]]}, {"site": "Cr1", "mean": 3.11, "tensor": [[2.7, -0.15, 0], [0.15, 2.7, 0], [0, 0, 3.91]]}, {"site": "Cr2", "mean": 3.13, "tensor": [[2.88, -0.11, 0], [0.11, 2.88, 0], [0, 0, 3.62]]}, {"site": "B", "mean": 2.18, "tensor": [[1.98, -0.83, -0.03], [-1.04, 1.62, -0.39], [-0.33, -0.2, 2.95]]}, {"site": "O1", "mean": -1.94, "tensor": [[-2.08, 0.43, -0.19], [0.65, -2.01, 0.32], [-0.17, 0.23, -1.72]]}, {"site": "O2", "mean": -1.9, "tensor": [[-2.01, 0.06, -0.46], [0.03, -1.59, 0.02], [-0.63, 0.04, -2.11]]}, {"site": "O3", "mean": -1.93, "tensor": [[-1.44, 0.18, -0.24], [0.14, -1.62, 0.58], [-0.13, 0.59, -2.73]]}]}, "ground_state": {"method": "r²SCAN+U", "program": "dft", "energy_above_hull_meV_per_atom": 0, "magnetic_order": "ferromagnetic", "kind_of_order_is_decided_in_this_method": false}, "notes_on_the_results": {"notes": ["The remaining notes are on the crystal's structure and ground state.", "The magnetic order is undecided, since the lowest states are too close to rank with confidence."]}, "run_times": {"this_property": ["HSE06 single point (32 atoms, 2×2×2 k-mesh, spin-polarised): 23 s on 16 vCPUs (AMD EPYC).", "HSE06 DFPT permittivity and Born charges with their ground state (32 atoms, 2×2×2 k-mesh, further k-points of its own for the field's response, spin-polarised): 4.3 min on 32 vCPUs (Intel Xeon).", "Together these used 2.4 vCPU-hours."]}}